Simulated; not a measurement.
{"material": "amorphous Ta₇₄Ge₂₆ oxide", "nominal_atomic_percent": {"Ge": 7.72, "O": 70.33, "Ta": 21.96}, "how_its_cells_were_made": "The learned potential PET-MAD-S 1.6 cooled 6 melts of about 100 atoms (starting temperature 4100 to 4500 K) at 91 to 98 K/ps, with its pressure corrected to DFT's, to 45% of their starting temperature, and then to 300 K in a few ps. VASP, in r²SCAN+rVV10 without spin, then relaxed each glass's atoms and volume at 0 K. Springs kept the hot anions from pairing. So fast a quench leaves more disorder than a real glass has, and the composition may really crystallise or unmix.", "cell": "Number 3 of 6. One cell's values scatter about the glass's.", "atoms_in_the_cell": {"Ge": 7, "O": 69, "Ta": 22}, "structure": {"method": "A learned potential's quench, last relaxed in r²SCAN+rVV10 by our DFT code.", "cubic_cell_side_angstrom": 11.013, "positions_angstrom": {"Ge": [[7.82, 3.02, 9.65], [0.44, 4.37, 9.27], [9.63, 8.13, 4.75], [9.81, 2.0, 3.26], [6.84, 2.54, 3.16], [5.43, 7.09, 8.13], [1.69, 1.19, 3.51]], "O": [[2.94, 2.71, 8.19], [5.57, 3.27, 4.11], [8.01, 7.73, 4.33], [8.95, 1.35, 6.56], [1.12, 8.38, 1.54], [6.67, 9.04, 10.24], [6.73, 0.83, 3.01], [0.41, 7.8, 10.32], [9.5, 0.71, 2.15], [10.08, 3.29, 2.16], [4.67, 5.83, 7.17], [2.05, 5.49, 1.86], [9.7, 9.65, 0.51], [4.4, 3.59, 6.53], [0.33, 2.76, 8.59], [8.28, 7.71, 1.51], [2.82, 1.79, 4.68], [0.73, 4.38, 3.79], [6.72, 10.22, 5.05], [2.16, 0.66, 7.16], [10.34, 6.16, 1.8], [1.89, 4.93, 6.64], [9.29, 8.65, 8.07], [4.64, 2.52, 0.53], [7.15, 4.42, 10.38], [6.04, 8.79, 2.57], [4.25, 0.36, 2.46], [2.01, 5.15, 9.21], [9.03, 2.34, 10.67], [7.1, 4.35, 5.95], [7.38, 0.28, 0.29], [0.97, 7.99, 7.69], [7.77, 5.27, 3.15], [3.5, 4.89, 4.53], [8.38, 2.57, 4.19], [6.27, 6.31, 0.88], [3.37, 7.96, 2.89], [0.02, 0.66, 10.39], [10.43, 5.53, 8.44], [8.79, 11.01, 9.25], [0.02, 10.78, 7.73], [1.67, 6.79, 4.24], [0.13, 1.53, 4.26], [1.97, 10.08, 9.18], [6.6, 1.81, 9.22], [4.48, 5.0, 1.85], [5.08, 10.55, 8.65], [4.22, 7.68, 9.31], [6.82, 3.31, 1.63], [5.89, 8.2, 6.9], [1.77, 10.54, 3.04], [10.18, 4.13, 5.91], [8.53, 3.54, 8.14], [10.55, 8.45, 3.29], [3.48, 9.34, 7.26], [9.17, 7.08, 10.34], [4.99, 0.92, 6.51], [7.2, 10.44, 7.53], [3.94, 10.41, 0.06], [5.43, 6.33, 4.03], [2.47, 1.42, 10.31], [4.57, 4.54, 9.73], [10.39, 6.84, 5.66], [4.32, 9.88, 4.83], [0.25, 4.24, 10.98], [1.34, 9.32, 5.26], [9.51, 9.65, 5.63], [2.05, 1.98, 1.97], [6.8, 6.59, 9.04]], "Ta": [[5.35, 4.77, 5.23], [5.45, 9.98, 6.41], [10.49, 7.42, 8.75], [3.46, 4.53, 8.21], [1.18, 1.1, 9.03], [3.47, 1.89, 6.44], [8.65, 3.24, 6.31], [3.4, 6.05, 3.07], [3.72, 9.52, 9.44], [6.88, 10.93, 9.5], [7.1, 6.87, 2.9], [10.34, 7.97, 0.96], [5.57, 4.28, 0.5], [3.49, 1.16, 0.94], [1.61, 9.64, 7.04], [9.14, 10.54, 7.24], [7.34, 7.38, 10.72], [1.62, 8.66, 3.34], [0.69, 5.41, 5.33], [5.61, 10.31, 3.43], [9.3, 0.52, 0.27], [0.33, 4.66, 1.81]]}}, "density": {"method": "The volume that VASP's r²SCAN+rVV10 gave after the learned potential's quench.", "known_error": "It was 4% from the measured density (root mean square) in 45 oxide glasses and dense films.", "g_per_cm3": 6.95}, "thermal_conductivity": {"method": "Calculated by the harmonic theory of Allen and Feldman, in r²SCAN+rVV10 without spin, by our plane-wave PAW DFT code. That relaxed the cell's atoms again at its volume, to 0.003 eV/Å, and found its force constants by perturbation theory, at 500 eV and Γ. They were interpolated to 4×4×4 wavevectors, with the long-ranged forces of the Born charges. A mode's diffusivity sums its couplings to the others by the heat flux, and we gave that sum's delta function a Gaussian's standard deviation of 1.1 meV, which is four spacings of the lower half of the modes. The modes have Bose–Einstein statistics, and the structure is frozen at every temperature. Anharmonicity, the long free paths of sound waves, any electrons' heat and a film's interfaces are left out.", "known_error": "It usually reads low, and it failed its check on films. For about 55 bulk oxide glasses at room temperature, it gave a median 0.8 of the measured value, and 0.65 to 1.1 for eight in ten. About a quarter of those were measured as diffusivities, which we multiplied by our own heat capacities. For 19 oxide and nitride films the median was 0.8 too, but that range was 0.5 to 1.6, and it predicted the changes between one laboratory's films no better than assuming none. In–Zn and In–Ga–Zn oxides read 0.45 to 0.75, and no oxide of Hf or Zr could be checked. Other temperatures are nearly unchecked, and the cold values can be much lower still, as Si₃N₄'s was at 100 K.", "at_300_k_w_per_m_k": 0.661, "along_x_y_and_z_at_300_k_w_per_m_k": [0.642, 0.678, 0.664], "by_temperature_w_per_m_k": {"100 K": 0.351, "150 K": 0.468, "200 K": 0.551, "250 K": 0.613, "300 K": 0.661, "400 K": 0.727, "500 K": 0.767, "600 K": 0.792}}, "dielectric_response": {"method": "Perturbation theory in r²SCAN+rVV10 by our DFT code, on a shifted 2×2×2 mesh, with the ions' part from the harmonic modes at Γ. One soft mode can dominate that part in a cell.", "known_error": "These weren't themselves checked against measurements. In 356 oxide cells both constants were a median 2% above those of a method in VASP, whose static constant erred by about 25% against measured oxides. That one was 1.6 to 1.8 times too high for five of nine films with much La or Zr, and only 0.4 to 0.6 of the four highest measured constants, those of Nb₂O₅, SrTa₂O₆, LaLuO₃ and a bismuth borate.", "electronic_dielectric_constant": 4.01, "static_dielectric_constant": 15.0, "mean_born_charges_e": {"Ge": 4.0, "O": -2.32, "Ta": 6.01}}, "run_times": ["r²SCAN+rVV10 relaxation, perturbation theory with a field and Allen–Feldman sums in our DFT code (98 atoms): 629 s on 16 vCPUs (AMD EPYC)."]}